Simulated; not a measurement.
{"formula": "Mn5Fe2", "space_group": "C2/c", "property": "orbital make-up of the electronic states", "method": {"name": "r²SCAN, with Löwdin's projections of the states", "program": "our DFT code", "known_error": "In our tests on 61 crystals, our DFT code and VASP agreed within 0.05 eV on a centre and 1 point on a share nine times in ten, but another choice of orbitals often changes a share by 10 to 60% of itself, and typically moves a centre by 0.1 eV, or by 0.3 for an early metal's d and 0.7 for a metal's p."}, "notes": ["Our DFT code projects the states on free atoms' orbitals, made orthogonal by Löwdin's method, and our own script averages over energy, so counts and shares are approximate.", "A shell's centre is the mean energy of the middle 80% of its filled states, over all its element's atoms, and its marks are the means around their 10% and 90% points. Its count includes its share of the bonds, so a formally empty shell has one too.", "Energies are from the Fermi level, and states are counted down to −12 eV. A shell may have gaps between its marks, so its centre is a mean and needn't be a level. Weight in a distant band can pull a mark far out, and the centre too.", "Densities of states are of both spins, and are converged to about 5%, except beside narrow peaks and in dips. Those at the Fermi level are averaged over about 0.1 eV, so beside a steep edge they take in its tail.", "The rest of the states lies in shells that aren't named, such as most elements' outer s, or in no orbital, as between the atoms. Most metals' empty p shells aren't projected on, so their neighbours' counts and shares take in part of that weight.", "The remaining notes are on the crystal's structure and ground state.", "r²SCAN puts the magnetic metals Cr, Fe and Co too low in energy beside many of their compounds, so one that has been made can seem unstable, most of all where that element is among its competing phases.", "r²SCAN can give a metal moments that are too large, or that the real one lacks, and can choose the wrong order.", "r²SCAN's large moments on Mn made several metals' volumes over 5% too large in our tests."], "values": {"filled_shells": {"Mn 3d": {"electrons_per_atom": 5.6, "centre_eV": -3.09, "lower_mark_eV": -4.5, "upper_mark_eV": -1.1}, "Fe 3d": {"electrons_per_atom": 6.8, "centre_eV": -2.45, "lower_mark_eV": -4.4, "upper_mark_eV": -0.7}}, "states_at_the_fermi_level_per_eV_per_atom": 0.54, "mean_states_per_eV_per_atom_in_ranges_from_the_fermi_level": {"−1.5 to 0 eV": 0.95, "−0.3 to 0 eV": 0.56, "0 to 0.3 eV": 0.66, "0 to 1.5 eV": 1.01}, "shares_at_the_fermi_level_percent": {"Mn 3d": 53, "Fe 3d": 25, "the rest": 23}, "states_at_the_fermi_level_per_eV_per_atom_of_its_element": {"Mn 3d": 0.4, "Fe 3d": 0.47}}, "structure": {"cell": {"a": 11.567, "b": 4.813, "c": 6.697, "beta": 90.88}, "sites": [["Mn", "4e", 0, 0.1538, 0.25], ["Mn", "8f", 0.1365, 0.1423, 0.9617], ["Mn", "8f", 0.2176, 0.3596, 0.3258], ["Fe", "8f", 0.0666, 0.3702, 0.6091]], "relaxed_in": "r²SCAN", "starting_structure": "a calculated one from the Alexandria database"}, "ground_state": {"method": "r²SCAN", "program": "our DFT code", "energy_above_hull_meV_per_atom": 81, "magnetic_order": "antiferromagnetic"}, "notes_on_the_results": {"notes": ["Within 1.5 eV of the Fermi level the density of states, per eV and atom and averaged over about 0.1 eV, is highest (1.67) at the upper end of that range. Within 1.5 eV of the Fermi level it is lowest (0.53) at −0.05 eV."]}, "run_times": {"this_property": ["Our DFT code, r²SCAN single point with density of states (28 atoms, 144 k-points, 840-point k-mesh for the density of states, spin-polarised): 4.2 min on 16 vCPUs (AMD EPYC)."]}}